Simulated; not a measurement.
{"formula": "AgCoF3", "space_group": "C2/m", "property": "band gap and magnetic moments under pressure", "method": {"name": "r²SCAN+U (U = 2.3 eV on Co), from cells of slightly less and more volume with the shape and atoms relaxed, at 0 K", "program": "dft", "known_error": "In our tests of r²SCAN on nine mostly stiff crystals without moments, the gap's dE/d ln V was on average 1.0 eV from the measured one and its dE/dP 7 meV per GPa, though a soft crystal's error per GPa can be many times that, and those tests say nothing of a magnet's slopes."}, "notes": ["The remaining notes are on the crystal's structure and ground state.", "In our tests on five chlorides and bromides, the gap in r²SCAN with a U was up to 1.5 eV too narrow. We have tested no fluoride, whose gap may be several eV too narrow.", "r²SCAN+U can choose the wrong magnetic order, or give one to a crystal that really has none."], "caution": "Some of these results are doubtful; see the notes after them.", "values": {"gap_slope_with_pressure_meV_per_GPa": -7.8, "gap_slope_with_log_volume_eV": 0.46, "least_direct_gap_slope_with_log_volume_eV": null, "log_moment_slope_with_log_volume": 0.04, "hydrostatic_bulk_modulus_GPa": 58.3}, "structure": {"cell": {"a": 10.656, "b": 3.916, "c": 6.519, "beta": 100.81}, "sites": [["Ag", "4i", 0.1132, 0, 0.4138], ["Co", "4i", 0.3698, 0, 0.0842], ["F", "4i", 0.1662, 0, 0.9768], ["F", "4i", 0.3363, 0, 0.3726], ["F", "4i", 0.4386, 0, 0.8076]], "relaxed_in": "r²SCAN+U (U = 2.3 eV on Co)", "starting_structure": "a calculated one from the Alexandria database"}, "ground_state": {"method": "r²SCAN+U", "program": "dft", "energy_above_hull_meV_per_atom": 32, "band_gap_eV": 1.57, "magnetic_order": "antiferromagnetic"}, "notes_on_the_results": {"notes": ["With 2% less and more volume (steps of 0.02 in ln V), and the shape and atoms relaxed, in the same magnetic order, the pressure changes by +1.07 and −1.26 GPa, which is a bulk modulus of 58.3 GPa. Each 1% of volume changes a by 0.85%, b by −0.14% and c by 0.05%, and the angles too.", "The r²SCAN+U gap changes by −7 meV when squeezed and by +11 meV when stretched, so dE/d ln V is 0.46 eV and dE/dP is −7.8 meV per GPa.", "The least direct gap changes by −7 meV when squeezed and by +17 meV when stretched. Those make no single slope. The squeezed side alone gives a dE/d ln V of 0.36 eV and the stretched side 0.83, and neither counts as a result.", "The integral of the spin density's size, which is 0.59 μB per atom, changes by −0.07% when squeezed and by +0.07% when stretched, so d ln m/d ln V is 0.04.", "A slope of under 1 eV in the volume is within the method's error, so even its sign is unsure.", "The remaining notes are on the crystal's structure and ground state.", "The crystal lies 32 meV per atom above another structure of this formula, one from our own calculations in space group C2/c."]}, "run_times": {"this_property": ["r²SCAN+U relaxation in a fixed cell, 11 runs (20 atoms, 144 k-points, spin-polarised): from 66 s to 6.9 min (both of those: 4 steps) on 16 vCPUs, summing to 44 min.", "r²SCAN+U single point with band energies, 3 runs (20 atoms, 144 k-points, bands at 94 k-points, spin-polarised): 29 s to 1.9 min each on 16 vCPUs, summing to 3.4 min.", "Together these used 13 vCPU-hours."]}}